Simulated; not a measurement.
{"formula": "Sc2FeAl3", "space_group": "P6_3/mmc", "property": "a calculation that gave no result", "of": {"calculation": "the spins' linear response", "settings": {"transition": "Néel", "functional": "r2SCAN"}}, "method": {"name": "the spins' linear response, for the crystal as relaxed in r²SCAN", "program": "dft"}, "notes": ["The remaining notes are on the crystal's structure and ground state.", "r²SCAN can give a metal moments that are too large, or that the real one lacks, and can choose the wrong order."], "caution": "The crystal's structure or ground state is in some doubt; see the notes after the results.", "structure": {"cell": {"a": 5.311, "c": 8.407}, "sites": [["Sc", "4f", "1/3", "2/3", 0.0575], ["Fe", "2a", 0, 0, 0], ["Al", "6h", 0.8341, 0.6682, 0.25]], "relaxed_in": "r²SCAN", "starting_structure": "a calculated one from the Open Quantum Materials Database"}, "ground_state": {"method": "r²SCAN", "program": "dft", "energy_above_hull_meV_per_atom": 0, "magnetic_order": "antiferromagnetic"}, "notes_on_the_results": {"notes": ["The calculation in r²SCAN gave no ordering temperature. The response couldn't be completed, as happens where a moment dies on the finer mesh or the state is unstable, so there are no values.", "The remaining notes are on the crystal's structure and ground state.", "In its magnetic order, a distortion strains the crystal by up to 0.2% and shifts atoms by up to 0.01 Å, which is averaged out in the structure that is given."]}, "run_times": {"this_calculation": ["r²SCAN single point (24 atoms, 54 k-points, spin-polarised, light settings): 7 s on 16 vCPUs (AMD EPYC).", "r²SCAN single point with exchange couplings, stopped by an error (24 atoms, 250 k-points, spin-polarised): 5.3 min on 16 vCPUs (AMD EPYC).", "Together these used 87 vCPU-minutes."]}}